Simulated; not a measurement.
{"formula": "Pd8SbTe2", "space_group": "C2/m", "property": "relaxed structure and formation energy", "method": {"name": "r²SCAN", "program": "our DFT code", "known_error": "On compounds other than oxides and halides in our tests, it missed measured formation enthalpies by 0.06 eV per atom and volumes by 1.6% on average. Its competing phases and elements may have used any of our builds. Put on one zero, their energies agreed within 0.13 meV per atom in nine of ten, but about one magnetic run in fifty ended in another state."}, "notes": ["A learned potential took the relaxation's first steps, and DFT finished it. No distortion of lower symmetry was looked for, except any that an order of spins or orbitals brings, so the crystal may be unstable against one.", "The values with spin–orbit coupling rest on a further run, with no atom moved. All the others leave it out. In our tests on six compounds, our DFT code and VASP differed by 0.01 eV per atom on average in the coupling's effect on the formation energy.", "The hull is built from a list of measured and predicted phases of these elements, in the same method. Most of those were relaxed by a learned potential and then loosely by DFT, which in a few left the potential's cell as it was.", "In our tests the cohesive energies of 22 transition metals missed by 0.4 eV per atom on average, and a compound carries its elements' errors in proportion.", "The states at the Fermi level are averaged over about 0.1 eV.", "A label such as Pd1 counts that element's sites, in the structure's order.", "The formation energy is relative to fcc Pd (ferromagnetic in r²SCAN, unlike the real metal; the moments lower that metal by about 10 meV per Pd atom), rhombohedral Sb and trigonal Te."], "structure": {"cell": {"a": 14.294, "b": 4.368, "c": 6.878, "beta": 117.37}, "sites": [["Pd", "4i", 0.0809, 0, 0.4355], ["Pd", "4i", 0.1732, 0, 0.9261], ["Pd", "4i", 0.3116, 0, 0.7073], ["Pd", "4i", 0.4646, 0, 0.1742], ["Sb", "2a", 0, 0, 0], ["Te", "4i", 0.3257, 0, 0.3345]], "relaxed_in": "r²SCAN", "before_relaxation": {"source": "a calculated one from the Alexandria database", "space_group": "C2/m", "cell": {"a": 14.276, "b": 4.431, "c": 6.99, "beta": 118.19}, "sites": [["Pd", "4i", 0.0802, 0, 0.4333], ["Pd", "4i", 0.1736, 0, 0.9233], ["Pd", "4i", 0.3104, 0, 0.7041], ["Pd", "4i", 0.4638, 0, 0.1709], ["Sb", "2a", 0, 0, 0], ["Te", "4i", 0.3264, 0, 0.3357]]}}, "values": {"formation_energy_eV_per_atom": -0.324, "energy_above_hull_meV_per_atom": 29, "cohesive_energy_eV_per_atom": 3.95, "band_gap_eV": 0.0, "states_at_fermi_level_per_eV_per_atom": 0.42, "unenhanced_sommerfeld_coefficient_mJ_per_K2_per_mol_of_atoms": 0.99, "density_g_per_cm3": 10.7, "volume_Å3_per_atom": 17.34, "magnetic_order": "none", "formation_energy_with_spin_orbit_eV_per_atom": -0.312, "band_gap_with_spin_orbit_eV": 0.0, "states_at_fermi_level_with_spin_orbit_per_eV_per_atom": 0.42, "dimensions_of_bonding": 3, "is_polar": false, "nearest_neighbours_Å": {"Pd–Sb": 2.65, "Pd–Te": 2.65}, "neighbours": {"Pd1": "2 Te at 2.67 Å, 1 Sb at 2.67 Å and 7 Pd at 2.83 to 3.08 Å", "Pd2": "3 Te (1 at 2.65 and 2 at 2.83 Å), 1 Sb at 2.75 Å and 9 Pd at 2.81 to 3.33 Å", "Pd3": "3 Te (1 at 2.66 and 2 at 2.86 Å), 8 Pd at 2.92 to 3.27 Å and 2 Sb at 3.33 Å", "Pd4": "2 Sb at 2.65 Å, 1 Te at 2.68 Å and 7 Pd at 2.81 to 3.00 Å [1 more Te at 3.33 Å]", "Sb": "12 Pd (8 at 2.65 to 2.75 and 4 at 3.33 Å)", "Te": "9 Pd at 2.65 to 2.86 Å"}, "lowest_mixture_of_other_formulas": [{"formula": "Pd5Sb", "space_group": "C2/m", "share_of_atoms": 0.545, "formation_energy_eV_per_atom": -0.315, "structure_is_by_analogy": true}, {"formula": "Pd3Te2", "space_group": "R32", "share_of_atoms": 0.455, "formation_energy_eV_per_atom": -0.398, "structure_is_from": "OQMD"}], "energy_above_that_mixture_meV_per_atom": 29}, "notes_on_the_results": {"notes": ["Through its 2 Te, Pd1 shares edges with 2 Pd, and corners with 12 Pd (Pd–Te–Pd 71 to 149°). Through their 3 Te, Pd2 and Pd3 each share edges with 4 Pd, and corners with 16 Pd (Pd–Te–Pd 61 to 149°). Through its 1 Te, Pd4 shares corners with 8 Pd (Pd–Te–Pd 61 to 143°). That count leaves out Sb.", "Another structure of this formula, one from Alexandria in space group C2/m too, lies 3 meV per atom above the crystal, which counts as a tie, and has nearly the same volume.", "No lower state came from starting with parallel spins."]}, "run_times": {"relaxation_and_ground_state": ["The learned potential PET-MAD, first guess at the structure, which DFT may not use (11 atoms): 13 s on 4 vCPUs (AMD EPYC).", "Our DFT code, r²SCAN single point, 2 runs (11 atoms): 8 s (48 k-points, spin-polarised) and 21 s (200 k-points, light settings) on 4 vCPUs.", "Our DFT code, r²SCAN single point, 3 runs (11 atoms): from 6 s (200 k-points, spin-polarised, light settings) to 17 s (480 k-points) on 16 vCPUs, summing to 38 s.", "Our DFT code, r²SCAN relaxation, 2 runs (11 atoms, 5 steps): 7 s (192 k-points) and 38 s (480 k-points) on 16 vCPUs.", "Our DFT code, r²SCAN single point with band energies (11 atoms, 243 k-points, bands at 296 k-points): 12 s on 16 vCPUs (AMD EPYC).", "Our DFT code, r²SCAN single point with density of states (11 atoms, 135 k-points, 1,080-point k-mesh for the density of states): 15 s on 16 vCPUs (Intel Xeon).", "Our DFT code, r²SCAN+SOC single point with density of states (11 atoms, 135 k-points, 1,080-point k-mesh for the density of states): 36 s on 16 vCPUs (AMD EPYC).", "Together these used 42 vCPU-minutes."]}}